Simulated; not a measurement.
{"formula": "InN", "space_group": "P6_3mc", "property": "sound speeds, the Debye temperature, and rough estimates of the thermal conductivity", "method": {"name": "Christoffel's equation for sound, starting from the crystal as relaxed in LDA", "program": "dft", "run_in": "LDA", "by_quantity": ["Debye temperature, longitudinal speed of sound, transverse speed of sound: LDA, from the elastic constants"], "in_general": "The elastic constants, from strained cells in the ground state's own method, give the speeds and the Debye temperature. Cahill's model gives the conductivity of a glass, and Slack's formula a rough one for the crystal, with no scattering calculated and the anharmonicity guessed from Poisson's ratio. In our test on 51 measured crystals, with r²SCAN's elastic constants, Slack's was typically off by a factor of 2.6, either way. The ground state's own program gives the stresses. Our own scripts fit the elastic constants to them, and apply the published formulas."}, "values": {"longitudinal_sound_speed_of_a_polycrystal_in_km/s": 5.59, "shear_sound_speed_of_a_polycrystal_in_km/s": 2.83, "Debye_mean_of_the_sound_speeds_in_km/s": 3.16, "highest_sound_speed_in_any_direction_in_km/s": 5.78, "lowest_sound_speed_in_any_direction_in_km/s": 2.66, "acoustic_impedance_of_a_polycrystal_in_MRayl": 39.7, "Debye_temperature_from_the_elastic_constants_in_K": 382, "least_lattice_thermal_conductivity_at_300_K_by_Cahill's_model_in_W/(m_K)": 0.91, "lattice_thermal_conductivity_at_300_K_by_Slack's_formula_in_W/(m_K)": null}, "structure": {"cell": {"a": 3.503, "c": 5.663}, "sites": [["In", "2b", "1/3", "2/3", 0], ["N", "2b", "1/3", "2/3", 0.3786]], "relaxed_in": "LDA", "starting_structure": "a measured one from the Crystallography Open Database"}, "notes_on_the_results": {"notes": ["Sound, from the elastic constants by the DFT code's LDA: in a polycrystal 5.59 km/s lengthwise and 2.83 in shear, from a bulk modulus of 147 GPa, a shear modulus of 56.8 GPa and a density of 7.11 g/cm³. Its acoustic impedance is 39.7 MRayl.", "The three waves' speeds in km/s are 5.69, 2.83 and 2.66 along a; 5.78, 2.66 and 2.66 along c. Over all directions they range from 2.66 to 5.78.", "Debye temperature: 382 K, from a mean speed of 3.16 km/s, which is over the single crystal's directions and weights the slowest waves most.", "Cahill's model gives 0.91 W/(m K) at 300 K for the conductivity that its lattice would have as a glass, which is roughly the least that it could have.", "In LDA it is a metal, whose electrons carry and scatter heat, so Slack's estimate is left out."]}, "run_times": {"this_calculation": ["LDA relaxation in a fixed cell for the elastic constants, 4 runs (4 atoms, 5,733 k-points): from 19 s to 36 s (both of those: 4 steps) on 16 vCPUs (Intel Xeon), summing to 1.8 min."]}}